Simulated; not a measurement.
{"title": "GaCl₂* → GaCl* + Cl*, at two bonded surface atoms (In–H and N–GaCl₂) on InN(10-10)", "sort": "decomposition of an adsorbed fragment", "process": "epitaxy on InN from the vapour, or its doping, pretreatment or contamination", "equation": "GaCl₂* → GaCl* + Cl*", "surface": "InN(10-10): the unreconstructed m-plane. It is clean but for the reacting site. The site is two bonded surface atoms (In and N), of which the first bears H and the second GaCl₂. In the equation, * marks a group on the surface.", "series": [{"series": "decomposition of an adsorbed fragment, as the crystal changes (reaction: GaCl₂* → GaCl* + Cl*; face: (10-10); cover of the other sites: none; site: two bonded surface atoms; group's atom: the anion; other atom's group: H)", "what_changes": "the crystal", "here": "InN, at two bonded surface atoms (In–H and N–GaCl₂)"}, {"series": "decomposition of an adsorbed fragment, as the reaction changes (crystal: InN; face: (10-10); cover of the other sites: none; site: two bonded surface atoms; group's atom: the anion; other atom's group: H)", "what_changes": "the reaction", "here": "GaCl₂* → GaCl* + Cl*, at two bonded surface atoms (In–H and N–GaCl₂)"}], "method": {"slab": "The slab has 6 atomic layers, and was built at the bulk's r²SCAN+rVV10 lattice constants. Its lowest two layers are held, as is the underside's ending of H. The top's reconstruction and cover were chosen, and weren't tested against others. For this record DFT relaxed all but the 48 held atoms of the slab's 116 (GaIn₄₈N₄₈H₁₇Cl₂), in a periodic cell of 14.15 by 11.41 Å at 90° (1.61 nm²) that is 25 Å high.", "dft": "Plane-wave PAW DFT in our DFT code, with a cutoff of 510 eV (around which the plane waves fade out), a 2×2 mesh of k-points shifted from Γ by 0.5 and 0.5 of a step, Gaussian smearing of 0.02 eV and a dipole correction. Structures were converged on r²SCAN+rVV10's own forces, to 0.03 eV/Å unless a doubt says otherwise, by our optimiser, in which a learned potential only chooses the next point. Each energy is then a single point with a search for lower electronic states, magnetic ones included. The values in HSE06-D3(BJ), rev-vdW-DF2 and RPBE are such single points on r²SCAN+rVV10's structures, and not those methods' own minima or saddles. RPBE has no dispersion term, so can put a state that dispersion binds, as it does a large adsorbed molecule, far too high.", "search": "Paths were searched with the potential PET-MAD (PET-MAD-S 1.6, learned from r²SCAN without spin), with D3(BJ) added. From 12 choices of reacting atoms it relaxed 100 poses with the bonds half made, tried to climb from 16 of them to saddles, and drove the bonds from 10 other starts, and found 15 paths, repeats included. The choices were of these sorts: the group's Cl moves to a surface In atom that is three or more bonds from its site, and its Ga atom bonds to a surface N atom that is two bonds from its site; the group's Cl moves to a surface In atom that is three or more bonds from its site, and its Ga atom bonds to a surface In atom that is three or more bonds from its site; the group's Cl moves to a surface N atom that is two bonds from its site, and its Ga atom bonds to a surface In atom that is three or more bonds from its site; the group's Cl moves to a surface N atom that is two bonds from its site, and its Ga atom bonds to a surface N atom that is two bonds from its site. 3 of the lowest paths were then tried in DFT. The record gives one that runs downhill from the gas if there is one, and otherwise the lowest, preferring those without side reactions. Each saddle has a negative curvature in DFT, and was followed down on both sides. A lower path, or another reaction altogether, may exist. For the starting surface, DFT also began from a like step's form, with this step's elements put in and relaxed on a learned potential.", "zero_point_terms": "They are harmonic, from the vibrations of 12 atoms at and around the reacting bonds, with all the others held. Each is for r²SCAN+rVV10's own states, and needn't suit a method whose value is between others.", "warnings": "The optimiser's points go through the program's interface for dynamics, which can warn of a trajectory's energy whenever the search jumps to an unrelated structure. A real change of electronic state at a given structure shows against its single point, and is then listed as a doubt."}, "known_errors": ["This sort of step missed our check against measurements. Against a barrier that we estimated from the measured lifetime of SiH₃ on Si(001) and an assumed prefactor, with zero-point terms added and the lowest of our mechanisms, r²SCAN+rVV10 was 0.34 eV too low (36% of its size). On the same structures the error was 0.34 eV (37%) in HSE06-D3(BJ), 0.53 eV (56%) in rev-vdW-DF2, 0.40 eV (43%) in RPBE.", "In 94 random steps of this kind, a second search with two to four times the tries found a path more than 0.1 eV lower, or one with no barrier, in 6, where barriers averaged 1.0 eV. Six slower ones hadn't ended, and neither search can find a mechanism that wasn't among its routes.", "On our structures, mostly of non-metals, VASP's single points repeated 133 of r²SCAN+rVV10's barriers to 0.008 eV on average (1% of their mean size), and 159 reaction energies to 0.012 eV (1%). A finer k-mesh moved such values by under 0.01 eV on average (under 1%), and by 0.17 eV at most.", "Energies are electronic ones, extrapolated to no smearing, with no zero-point, thermal or entropy terms and no spin–orbit coupling. They hold for this slab and coverage, and the slab's size wasn't varied for this case."], "doubts": ["Some of these results are doubtful; see the notes after them."], "reacting_bonds": {"site_and_mechanism": "the group's Cl moves to a surface In atom that is three or more bonds from its site, and its Ga atom bonds to a surface N atom that is two bonds from its site", "bonds_to_form": ["Cl115–In1", "Ga114–N7"], "bonds_to_break": ["Ga114–Cl115"]}, "outcome": "One saddle was found on the path.", "values": [{"quantity": "barrier", "definition": "The energy of the saddle less that of the path's start.", "eV": {"r²SCAN+rVV10": 0.25, "HSE06-D3(BJ)": 0.27, "rev-vdW-DF2": 0.22, "RPBE": 0.17}, "agreement": "The slab's 3 methods with dispersion span 0.05 eV, or 20% of r²SCAN+rVV10's value.", "zero_point_term_to_add_eV": {"r²SCAN+rVV10": -0.02}}, {"quantity": "reverse barrier", "definition": "The energy of the saddle less that of the path's end.", "eV": {"r²SCAN+rVV10": 0.24, "HSE06-D3(BJ)": 0.13, "rev-vdW-DF2": 0.2, "RPBE": 0.14}, "agreement": "The slab's 3 methods with dispersion span 0.11 eV, or 46% of r²SCAN+rVV10's value.", "zero_point_term_to_add_eV": {"r²SCAN+rVV10": 0.0}}, {"quantity": "reaction energy"}], "rate_constants": {"about": "log₁₀ of rates in s⁻¹ over one saddle at one site, by harmonic transition-state theory. Each takes its method's energies, and r²SCAN+rVV10's quantum vibrations of the atoms that the zero-point terms cover, with those under 50 cm⁻¹ raised to that. The spread is that of the methods with dispersion. It isn't the whole error, since tunnelling, other paths, anharmonic motion and the other atoms' entropy are left out. None is given where a barrier is too low for the theory, or from a molecule that the method binds by under 3kT. They haven't been checked against measurements, and aren't rates of growth or etching.", "tables": [{"of": "From the path's start over the saddle.", "rates": [{"celsius": 400, "log10_per_second": {"r²SCAN+rVV10": 11.1, "HSE06-D3(BJ)": 11.0, "rev-vdW-DF2": 11.3, "RPBE": 11.7}, "spread_in_decades": 0.3}, {"celsius": 550, "log10_per_second": {"r²SCAN+rVV10": 11.4, "HSE06-D3(BJ)": 11.3, "rev-vdW-DF2": 11.6, "RPBE": 11.9}, "spread_in_decades": 0.3}, {"celsius": 700, "log10_per_second": {"r²SCAN+rVV10": 11.6, "HSE06-D3(BJ)": 11.6, "rev-vdW-DF2": 11.8, "RPBE": 12.1}, "spread_in_decades": 0.2}]}, {"of": "Backwards from the path's end over the saddle.", "rates": [{"celsius": 400, "log10_per_second": {"r²SCAN+rVV10": 10.8, "HSE06-D3(BJ)": 11.6, "rev-vdW-DF2": 11.0, "RPBE": 11.5}, "spread_in_decades": 0.8}, {"celsius": 550, "log10_per_second": {"r²SCAN+rVV10": 11.1, "HSE06-D3(BJ)": 11.8, "rev-vdW-DF2": 11.3, "RPBE": 11.7}, "spread_in_decades": 0.7}, {"celsius": 700, "log10_per_second": {"r²SCAN+rVV10": 11.3, "HSE06-D3(BJ)": 11.9, "rev-vdW-DF2": 11.5, "RPBE": 11.8}, "spread_in_decades": 0.6}]}]}, "notes": ["Where two minima follow each other on the path, the saddle between them wasn't located. They can differ in conformation or in bonding.", "A separate search over sites and conformers found no product of this equation alone that lies more than 0.05 eV below this path's."], "states": {"about": "All of these are r²SCAN+rVV10's, unless a key names another method. An atom's number is its place in the cell, and a bonded neighbour is any atom within about 1.3 times the sum of the covalent radii, which at a saddle can be a mere contact. Energies count from the surface before the step, with any arriving gas far away. An imaginary wavenumber is from DFT's curvature along a direction that the optimiser's model gave, so its size is a lower limit. A slab's gap and edges are those of the whole thin slab at its k-points, surface states and underside included, so they aren't the material's own. Those points omit Γ, so they can overstate even the slab's gap, and serve only to compare states. The dipole is the whole cell's, and is positive where its positive end is on top.", "in_order": [{"state": "the surface before the step", "is": "a minimum", "energy_eV": 0.0, "lengths_Å": {"Cl115–In1": 7.53, "Ga114–N7": 1.96, "Ga114–Cl115": 2.25}, "bonded_neighbours_Å": {"In1": "N5 2.05, N22 2.11, N21 2.13", "N7": "Ga114 1.96, In3 2.13, In28 2.17, In27 2.18", "Ga114": "N7 1.96, N6 1.97, Cl115 2.25, Cl116 2.27", "Cl115": "Ga114 2.25, In11 2.98"}, "bader_charges_e": {"In1": 1.43, "N7": -1.57, "Ga114": 1.61, "Cl115": -0.63}, "gap_eV": {"r²SCAN+rVV10": 1.15, "HSE06-D3(BJ)": 1.79}, "band_edges_from_the_vacuum_eV": {"r²SCAN+rVV10": {"highest_filled": -5.68, "lowest_empty": -4.52}, "HSE06-D3(BJ)": {"highest_filled": -6.06, "lowest_empty": -4.27}}, "dipole_e_Å": 0.2}, {"state": "the path's start", "is": "a minimum", "energy_eV": -0.25, "lengths_Å": {"Cl115–In1": 3.84, "Ga114–N7": 3.67, "Ga114–Cl115": 2.42}, "bonded_neighbours_Å": {"In1": "N5 2.04, N22 2.12, N21 2.12", "N7": "In3 2.05, In27 2.10, In28 2.12", "Ga114": "H113 1.53, N6 1.87, Cl116 2.34, Cl115 2.42", "Cl115": "Ga114 2.42, In2 2.59"}, "bader_charges_e": {"In1": 1.45, "N7": -1.45, "Ga114": 1.44, "Cl115": -0.64}, "gap_eV": {"r²SCAN+rVV10": 1.13, "HSE06-D3(BJ)": 1.77}, "dipole_e_Å": 0.28, "other_bonds_since_the_reactants": "In2–Cl115, In10–Cl116 and H113–Ga114 formed, and In2–H113, In3–Cl116 and In11–Cl115 parted"}, {"state": "the saddle", "is": "a saddle", "energy_eV": 0.01, "lengths_Å": {"Cl115–In1": 4.16, "Ga114–N7": 2.72, "Ga114–Cl115": 3.33}, "angles_deg": {"Ga114–Cl115–In1": 93, "Cl115–Ga114–N7": 113}, "imaginary_wavenumber_per_cm": 55, "bonded_neighbours_Å": {"In1": "N5 2.05, N22 2.11, N21 2.13", "N7": "In3 2.08, In27 2.14, In28 2.19", "Ga114": "H113 1.51, N6 1.86, Cl116 2.33", "Cl115": "In2 2.38"}, "bader_charges_e": {"In1": 1.45, "N7": -1.47, "Ga114": 1.4, "Cl115": -0.65}, "gap_eV": {"r²SCAN+rVV10": 1.02, "HSE06-D3(BJ)": 1.66}, "dipole_e_Å": 0.14, "other_bonds_since_the_reactants": "In2–Cl115, In10–Cl116 and H113–Ga114 formed, and In2–H113, In3–Cl116 and In11–Cl115 parted"}, {"state": "intermediate 1", "is": "a minimum", "energy_eV": -0.17, "lengths_Å": {"Cl115–In1": 4.07, "Ga114–N7": 2.04, "Ga114–Cl115": 3.83}, "other_bonds_since_the_reactants": "In2–Cl115, In10–Cl116, In11–Cl116 and H113–Ga114 formed, and In2–H113, In3–Cl116 and In11–Cl115 parted"}, {"state": "the path's end", "is": "a minimum", "lengths_Å": {"Cl115–In1": 2.76, "Ga114–N7": 2.03, "Ga114–Cl115": 4.33}, "bonded_neighbours_Å": {"In1": "N5 2.07, N22 2.14, N21 2.18, Cl115 2.76", "N7": "Ga114 2.03, In3 2.11, In27 2.21, In28 2.26", "Ga114": "H113 1.54, N6 1.98, N7 2.03, Cl116 2.38", "Cl115": "In2 2.53, In1 2.76"}, "bader_charges_e": {"In1": 1.53, "N7": -1.54, "Ga114": 1.44, "Cl115": -0.63}, "gap_eV": {"r²SCAN+rVV10": 1.11, "HSE06-D3(BJ)": 1.74}, "dipole_e_Å": 0.17, "other_bonds_since_the_reactants": "In2–Cl115, In10–Cl116, In11–Cl116 and H113–Ga114 formed, and In2–H113, In3–Cl116 and In11–Cl115 parted"}]}, "structures": {"about": "Positions in Å of the reacting groups and the atoms that hold them, with the vacuum along +z. The slab is periodic in its plane, so two bonded atoms may be printed a cell apart. The minima and saddles are r²SCAN+rVV10's.", "the path's start": "In1 1.78 2.99 14.58; In2 5.27 2.84 14.69; In3 8.84 2.99 14.55; N5 1.80 5.02 14.83; N6 5.37 4.99 14.75; N7 8.83 5.02 14.81; N21 0.01 2.11 13.79; N22 3.52 2.11 13.76; In27 7.15 5.70 13.75; In28 10.63 5.66 13.89; H113 6.82 5.32 17.53; Ga114 5.63 5.29 16.58; Cl115 4.60 3.18 17.17; Cl116 4.61 7.36 16.95", "the saddle": "In1 1.78 2.97 14.58; In2 5.29 2.77 14.77; In3 8.79 3.01 14.56; N5 1.79 5.00 14.85; N6 5.46 4.96 14.83; N7 8.68 5.06 14.91; N21 0.00 2.12 13.80; N22 3.54 2.13 13.76; In27 7.12 5.71 13.60; In28 10.56 5.67 13.97; H113 7.03 4.72 17.65; Ga114 6.41 5.29 16.39; Cl115 5.03 2.34 17.10; Cl116 6.02 7.53 16.92", "the path's end": "In1 1.89 2.92 14.76; In2 5.22 2.88 14.76; In3 8.80 2.95 14.53; N5 1.81 4.99 14.83; N6 5.57 5.01 14.88; N7 8.60 5.02 14.89; N21 0.07 2.13 13.87; N22 3.56 2.13 13.67; In27 7.06 5.74 13.48; In28 10.56 5.68 13.99; H113 7.07 4.45 17.51; Ga114 7.05 5.23 16.18; Cl115 3.73 2.50 16.77; Cl116 7.15 7.53 16.73"}, "notes_on_the_results": {"doubts": ["As relaxed, the path's start differs from the surface as it was built and described: it has gained 1 H–Ga bond and 2 In–Cl bonds and has lost 1 In–H bond.", "As relaxed, the surface differs from the surface as it was built and described: it has gained 1 N–Ga bond.", "DFT reached a form of the surface 0.45 eV below the one that it began from, and energies count from the lower. A state that doesn't share that form may be too high by about as much."]}, "run_times": ["relaxations with the learned potential PET-MAD and D3(BJ) (116 atoms): 42 s on 8 vCPUs (Intel Xeon).", "search for the step's paths with the learned potential PET-MAD and D3(BJ) (116 atoms): 2,903 s on 16 vCPUs (AMD EPYC).", "r²SCAN+rVV10 relaxation in our DFT code, with the learned potential PET-MAD choosing the steps, 4 runs (116 atoms): 78 to 292 s each on 16 vCPUs (AMD EPYC, Intel Xeon, Intel Xeon 6975P-C).", "r²SCAN+rVV10 single point in our DFT code, with a search for lower electronic states, 8 runs (116 atoms): 158 to 475 s each on 16 vCPUs (AMD EPYC, AMD EPYC 9755, Intel Xeon).", "r²SCAN+rVV10 search for saddles and their ends in our DFT code, with the learned potential PET-MAD choosing the steps (116 atoms): 1,359 s on 16 vCPUs (Intel Xeon).", "rev-vdW-DF2 single point in our DFT code, with a search for lower electronic states (116 atoms): 248 s on 16 vCPUs (AMD EPYC 9755).", "RPBE single point in our DFT code, with a search for lower electronic states (116 atoms): 274 s on 16 vCPUs (AMD EPYC 9755).", "HSE06-D3(BJ) single point in our DFT code, with a search for lower electronic states (116 atoms): 27 s on one H100.", "rev-vdW-DF2 single points on 3 structures in our DFT code, with a search for lower electronic states (116 atoms): 618 s on 16 vCPUs (Intel Xeon).", "RPBE single points on 3 structures in our DFT code, with a search for lower electronic states (116 atoms): 444 s on 16 vCPUs (Intel Xeon).", "HSE06-D3(BJ) single points on 3 structures in our DFT code, with a search for lower electronic states (116 atoms): 81 s on one H100.", "r²SCAN+rVV10 force constants by finite differences in our DFT code, 4 runs (116 atoms): 2,117 to 3,099 s each on 16 vCPUs (AMD EPYC 9755, Intel Xeon).", "search for the lowest product with the learned potential PET-MAD and D3(BJ) (116 atoms): 521 s on 16 vCPUs (AMD EPYC)."]}